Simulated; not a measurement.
{"formula": "LaIrSi2", "space_group": "Cmcm", "property": "relaxed structure and formation energy", "method": {"name": "r²SCAN", "program": "dft", "known_error": "On alloys and other crystals with few anions or none in our tests, it missed measured formation enthalpies by 0.05 eV per atom and volumes by 1.5% on average. Its competing phases and elements may have used one too. Put on one zero, their energies agreed within 0.13 meV per atom in nine of ten, but about one magnetic run in fifty ended in another state."}, "notes": ["A learned potential took the relaxation's first steps, and DFT finished it. No distortion of lower symmetry was looked for, except any that an order of spins or orbitals brings, so the crystal may be unstable against one.", "The values with spin–orbit coupling rest on a further run, with no atom moved. All the others leave it out.", "The hull is built from a list of measured and predicted phases of these elements, in the same method. Most of those were relaxed by a learned potential and then loosely by DFT, which in a few left the potential's cell as it was.", "In our tests the cohesive energies of 22 transition metals missed by 0.4 eV per atom on average, and a compound carries its elements' errors in proportion.", "The states at the Fermi level are averaged over about 0.1 eV.", "A label such as Si1 counts that element's sites, in the structure's order.", "The formation energy is relative to double hcp La, fcc Ir and diamond Si.", "Our list of phases has no other structure of this formula, so none was compared."], "structure": {"cell": {"a": 4.346, "b": 16.932, "c": 4.231}, "sites": [["La", "4c", 0, 0.1063, 0.25], ["Ir", "4c", 0, 0.3201, 0.25], ["Si", "4c", 0, 0.46, 0.25], ["Si", "4c", 0, 0.7506, 0.25]], "relaxed_in": "r²SCAN", "before_relaxation": {"source": "a calculated one from the Alexandria database", "space_group": "Cmcm", "cell": {"a": 4.326, "b": 17.008, "c": 4.253}, "sites": [["La", "4c", 0, 0.1069, 0.25], ["Ir", "4c", 0, 0.3209, 0.25], ["Si", "4c", 0, 0.4611, 0.25], ["Si", "4c", 0, 0.7502, 0.25]]}}, "values": {"formation_energy_eV_per_atom": -1.013, "energy_above_hull_meV_per_atom": 0, "cohesive_energy_eV_per_atom": 6.11, "band_gap_eV": 0.0, "states_at_fermi_level_per_eV_per_atom": 0.46, "unenhanced_sommerfeld_coefficient_mJ_per_K2_per_mol_of_atoms": 1.08, "density_g_per_cm3": 8.26, "volume_Å3_per_atom": 19.46, "magnetic_order": "none", "formation_energy_with_spin_orbit_eV_per_atom": -1.008, "band_gap_with_spin_orbit_eV": 0.0, "states_at_fermi_level_with_spin_orbit_per_eV_per_atom": 0.47, "dimensions_of_bonding": 3, "is_polar": false, "nearest_neighbours_Å": {"Ir–Si": 2.37, "La–Si": 3.22}, "neighbours": {"La": "10 Si at 3.22 to 3.30 Å and 4 Ir at 3.28 Å", "Ir": "5 Si (1 at 2.37, 2 at 2.43 and 2 at 2.47 Å) and 4 La at 3.28 Å", "Si1": "1 Ir at 2.37 Å, 2 Si at 2.51 Å and 6 La (4 at 3.23 and 2 at 3.30 Å)", "Si2": "4 Ir (2 at 2.43 and 2 at 2.47 Å), 4 Si at 3.03 Å and 4 La (2 at 3.22 and 2 at 3.27 Å)"}, "shortest_distances_of_other_pairs_Å": {"Ir–Ir": 3.85}, "lowest_mixture_of_other_formulas": [{"formula": "La2Ir3Si5", "space_group": "Ibam", "share_of_atoms": 0.625, "formation_energy_eV_per_atom": -1.018, "structure_is_by_analogy": true}, {"formula": "La2IrSi3", "space_group": "P6/mmm", "share_of_atoms": 0.375, "formation_energy_eV_per_atom": -0.992, "structure_is_by_analogy": true}], "energy_above_that_mixture_meV_per_atom": -5}, "measured": ["Measured: band gap 0 eV (oC16 (CeNiSi2 type), a metal, no gap)."], "notes_on_the_results": {"notes": ["The relaxed crystal is itself among the listed phases, one built by analogy with a form of CeIrSi₂.", "No lower state came from starting with parallel or opposed spins."]}, "run_times": {"relaxation_and_ground_state": ["The learned potential PET-MAD, first guess at the structure, which DFT may not use (8 atoms): 19 s on 4 vCPUs (AMD EPYC).", "r²SCAN single point, 8 runs (8 atoms): from 8 s (224 k-points, light settings) to 20 s (224 k-points, spin-polarised, light settings) on 4 vCPUs (AMD EPYC), summing to 1.8 min.", "r²SCAN single point, 4 runs (16 atoms, spin-polarised, light settings): from 9 s (112 k-points) to 18 s (144 k-points) on 16 vCPUs (AMD EPYC), summing to 50 s.", "r²SCAN relaxation, 2 runs (8 atoms): 13 s (540 k-points, 4 steps) and 14 s (280 k-points, 6 steps) on 16 vCPUs (AMD EPYC).", "r²SCAN single point with band energies (8 atoms, 270 k-points, bands at 236 k-points): 9 s on 16 vCPUs (AMD EPYC).", "r²SCAN single point with density of states (8 atoms, 189 k-points, 1,512-point k-mesh for the density of states): 10 s on 16 vCPUs (AMD EPYC).", "r²SCAN+SOC single point with density of states (8 atoms, 189 k-points, 1,512-point k-mesh for the density of states): 16 s on 16 vCPUs (AMD EPYC).", "Together these used 38 vCPU-minutes."]}}